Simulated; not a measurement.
{"formula": "CsK3O2", "space_group": "Pn-3m", "property": "spin–orbit splittings at the band edges", "method": {"name": "r²SCAN with spin–orbit coupling", "program": "dft", "known_error": "In our tests on 11 semiconductors with no atom heavier than tellurium, r²SCAN's split-off energies were typically 5% under the measured ones (in Carrier and Wei, arXiv:cond-mat/0403409), while its gaps are usually too narrow, and its spin splittings have had only one test against measurement (Sakano et al., arXiv:1205.3005)."}, "notes": ["The bands, and so the gap, were made self-consistent with spin–orbit coupling, with no atom moved.", "The crystal has an inversion, which with time reversal keeps every level twofold, so no band's spins are split.", "The remaining notes are on the crystal's structure and ground state.", "The gap in r²SCAN+rVV10 is typically 20 to 30% too narrow, by our tests."], "structure": {"origin_choice": 2, "cell": {"a": 6.561}, "sites": [["Cs", "2a", 0.25, 0.25, 0.25], ["K", "6d", 0.25, 0.75, 0.75], ["O", "4b", 0, 0, 0]], "relaxed_in": "r²SCAN+rVV10", "starting_structure": "a calculated one from the Alexandria database"}, "values": {"r²SCAN_gap_without_the_coupling_eV": 1.87, "r²SCAN_gap_with_the_coupling_eV": 1.83, "valence_top_at": "Γ", "conduction_bottom_at": "Γ", "valence_split_off_energy_eV": 0.12, "valence_spin_splitting_meV": 0, "valence_spin_splitting_coefficient_α_eV_Å": 0, "conduction_spin_splitting_meV": 0, "conduction_spin_splitting_coefficient_α_eV_Å": 0}, "ground_state": {"method": "r²SCAN+rVV10", "program": "dft", "energy_above_hull_meV_per_atom": 58, "magnetic_order": "none"}, "notes_on_the_results": {"notes": ["Without the coupling, the valence edge at Γ is a threefold level. With it, the edge there is fourfold, counting spins, and a twofold level lies 116 meV lower, which is the split-off energy.", "Without the coupling, the conduction edge isn't a threefold level that lies clear of the other bands, so it gets no split-off energy."]}, "run_times": {"this_property": ["r²SCAN single point, 2 runs (12 atoms): 7 s (32 k-points) and 17 s (128 k-points) on 4 vCPUs (Intel Xeon).", "r²SCAN single point with band energies, 2 runs (12 atoms, 32 k-points): 7 s (bands at 2 k-points) and 16 s (bands at 19 k-points) on 4 vCPUs (Intel Xeon).", "r²SCAN+SOC single point with band energies (12 atoms, 32 k-points, with a search for the band edges over many further k-points): 9 s on 16 vCPUs (Intel Xeon).", "Together these used 5.5 vCPU-minutes."]}}